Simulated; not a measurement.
{"formula": "Fe2O3", "space_group": "R-3c", "property": "barrier to an ion's migration", "of": {"ion": "O", "charge": -2, "mechanism": "vacancy", "path": "the easiest"}, "method": {"name": "HSE06 in a supercell, on paths from nudged elastic bands in the learned potential PET-OMat", "program": "The DFT code, with UPET 0.3.1 and ASE 3.30 for the paths", "known_error": "In our tests on 21 barriers of charged defects in insulators, nearly all of them vacancies, HSE06 missed the measured one by 0.16 eV on average and was too low in 17, where r²SCAN missed by 0.13 eV; none of those tests was on a magnet."}, "notes": ["The barrier is the least energy, above the lowest form of one isolated vacancy, at which the hops that were found join into an endless path. The energy to make the vacancy, its binding to other defects, and zero-point motion are left out.", "The potential's own figures and the size corrections come from structures that the learned potential PET-OMat relaxed and DFT didn't. The potential was trained on PBE, and has no notion of charge.", "Each energy has its own size correction, for the strain between the defect and its periodic copies, which the potential finds in a cell of 320 atoms. By a sum over point charges, the charge's interaction with its copies makes the barrier too high by about 0.5 eV divided by the static permittivity, which wasn't calculated.", "HSE06 samples the supercell's whole zone with one special k-point.", "The search follows a limited number of forms and hops, and can miss a lower path.", "Fixed settings of the search for hops, unless a run says otherwise: BFGS relaxes the defect's forms to 0.015 eV/Å or for 150 steps, whichever comes first. Each hop is first relaxed halfway along, in up to 5 of the roomiest ways past the atoms in between. Only hops that may bear on a barrier, and a few more, get a band, by one of those ways. Another way gets one only if its middle lies below that band's top, so a lower way can be missed. A band starts with 5 to 9 images between its ends, and has springs of 1 eV/Å² and the improved tangent. FIRE moves it to 0.3 eV/Å or for 25 steps, and then, with its top image climbing and looser limits for the others, to 0.04 eV/Å or for 80 steps. A band that passes a resting place is split there. A top image that hasn't settled is then moved on its own, by BFGS. A hop is given up if its ends relax to other places, if over 0.12 eV/Å is left on its top image, or if an atom jumps over 2.2 Å between images. In a larger cell BFGS relaxes each form and saddle to 0.01 eV/Å or for 110 steps, with a saddle kept from moving along its band. Any band still running 120 minutes into the search is stopped, and so is any relaxation at 180 minutes.", "Fixed settings of DFT's correction of a hop: it takes up to 10 quasi-Newton steps, which start from the potential's force constants and move no atom over 0.2 Å. They end once the next is predicted to change the energy by under 0.02 eV, or 0.06 after the last that is allowed, and that change is added. A saddle whose first forces reach 0.15 eV/Å (rms) is also tested by a step off it, if any step is left. HSE06 takes its own such steps after the semilocal functional's, from that one's geometry and force constants wherever it has settled the cell.", "The remaining notes are on the crystal's structure and ground state.", "In our tests on oxides, the gap in r²SCAN with a U missed measured ones by 0.5 eV on average, and was about as often too wide as too narrow.", "r²SCAN+U can choose the wrong magnetic order, or give one to a crystal that really has none."], "caution": "Some of these results are doubtful; see the notes after them.", "values": {"barrier_eV": 1.36, "path_crosses_the_crystal": "in all three directions", "hops_calculated_in_DFT": [{"between": "two O sites", "length_Å": 2.89, "direction": "along ⟨201⟩", "saddle_above_the_lowest_form_eV": 1.36}], "neighbours_of_the_moving_ion": {"at_the_limiting_saddle": "2 Fe at 1.88 to 2.08 Å, 1 more Fe at 2.35 Å and 5 O at 2.59 to 2.97 Å", "nearest_other_atom_there": "Fe at 2.64 Å", "nearest_Fe_there_had_they_not_moved": "1.80 to 2.22 Å", "nearest_Fe_when_it_is_on_its_lattice_site": "4 at 1.95 to 2.12 Å"}, "size_correction_in_the_barrier_eV": 0.05, "by_the_learned_potential_alone": {"barrier_eV": 1.05, "energies_along_the_limiting_hop_without_size_correction_eV": [0.0, 0.29, 0.71, 1.0, 0.79, 0.34, 0.0], "limiting_hop_bows_by_Å": 0.4}}, "structure": {"cell": {"a": 5.048, "c": 13.785}, "sites": [["Fe", "12c", 0, 0, 0.145], ["O", "18e", 0.3055, 0, 0.25]], "relaxed_in": "r²SCAN+U (U = 2.5 eV on Fe)", "starting_structure": "a measured one from the Crystallography Open Database"}, "ground_state": {"method": "r²SCAN+U", "program": "dft", "energy_above_hull_meV_per_atom": 0, "magnetic_order": "antiferromagnetic"}, "notes_on_the_results": {"notes": ["The supercell has 80 atoms and repeats every 10.1 Å, with the crystal's lattice held. The vacancy is made by removing O²⁻, against a uniform background charge, so no polaron goes with it. The lattice is r²SCAN+U's, and HSE06's own could give another barrier. The potential has no notion of charge, so its own energies may be those of another charge.", "For comparison, r²SCAN+U by the DFT code puts the limiting saddle 1.27 eV above the same form of the vacancy, with the same correction for the cell's size, where HSE06 has 1.36.", "The supercell's net moment is 0.0 μB with the vacancy at rest, and 0.0 at the saddle. Each was started from one pattern of spins, and other states of the spins or orbitals, which weren't searched, could shift the barrier.", "On the vacancy as r²SCAN+U had relaxed it, HSE06 found forces of 0.15 eV/Å (rms), and took 1 step, which moved atoms by up to 0.06 Å. On the saddle as r²SCAN+U had relaxed it, HSE06 found forces of 0.10 eV/Å (rms), and took 1 step, which moved atoms by up to 0.05 Å.", "Of 5 candidate hops, the potential has a finished band for 4. With no correction for the cell's size, it has the limiting hop's top at 1.00 eV. The lowest hops that this calculation left to the potential are one of 2.67 Å along ⟨1 −1 0⟩, with its top at 0.70 eV; one of 2.78 Å, at 1.89 eV; one of 3.04 Å in the ab plane, at 1.90 eV. Those with no finished band include one of 4.02 Å, whose roughly relaxed middle lies at 5.38 eV.", "To the potential this lattice is squeezed, with a mean pressure of 9.6 GPa, which can shift its own values. PET-OMat learned the oxides and fluorides of Fe with a Hubbard U. PET-OMat takes no spins as input, and learned mostly from parallel ones.", "In the supercell the potential has 1.00 eV for the saddle that limits its own easiest path, and on the same structures, with no atom moved, a second potential, MACE-MPA-0, has 0.74 eV."]}, "run_times": {"this_property": ["PBEsol+U single point (10 atoms, 3×3×3 k-mesh, spin-polarised): 3 s on 4 vCPUs (AMD EPYC 9R45).", "HSE06 single point, 6 runs (spin-polarised): from 40 s (10 atoms, 4×4×4 k-mesh) to 11 min (79 atoms, 1 k-point, charged cell) on 16 vCPUs (AMD EPYC), summing to 38 min.", "r²SCAN+U single point, 7 runs (spin-polarised): from 6 s (10 atoms, 4×4×4 k-mesh) to 47 s (79 atoms, 1 k-point, charged cell) on 4 vCPUs (AMD EPYC), summing to 4.1 min.", "The learned potential PET-OMat, relaxations and nudged elastic bands for a vacancy's hops, then single points of the smaller cell in MACE-MPA-0 (79 atoms, at least 4 paths, minima and saddles relaxed again with 319 atoms): 3.9 min on 16 vCPUs (AMD EPYC).", "The learned potential PET-OMat, finite-difference Hessian to precondition DFT's steps, 2 runs (79 atoms): 43 to 44 s each on 4 vCPUs (Intel Xeon).", "Together these used 12 vCPU-hours."]}}